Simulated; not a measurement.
{"formula": "Sc2CoPt9", "space_group": "P4/mmm", "property": "altermagnetism and spin splitting", "method": {"name": "r²SCAN", "program": "dft", "known_error": "Its classing of a given order agreed with a second analysis for all 137 antiferromagnets in our tests, so it is as sure as the calculated order and structure."}, "notes": ["The values leave out spin–orbit coupling.", "The remaining notes are on the crystal's structure and ground state.", "r²SCAN puts the magnetic metals Cr, Fe and Co too low in energy beside many of their compounds, so one that has been made can seem unstable, most of all where that element is among its competing phases.", "r²SCAN can give a metal moments that are too large, or that the real one lacks, and can choose the wrong order."], "structure": {"cell": {"a": 3.943, "c": 11.845}, "sites": [["Sc", "2g", 0, 0, 0.3306], ["Co", "1a", 0, 0, 0], ["Pt", "1c", 0.5, 0.5, 0], ["Pt", "2e", 0, 0.5, 0.5], ["Pt", "2h", 0.5, 0.5, 0.3307], ["Pt", "4i", 0, 0.5, 0.1606]], "relaxed_in": "r²SCAN", "starting_structure": "a calculated one from the Alexandria database"}, "values": {"is_altermagnet": false, "largest_spin_moment_within_a_sphere_μB": 2.4}, "ground_state": {"method": "r²SCAN", "program": "dft", "energy_above_hull_meV_per_atom": 14, "magnetic_order": "antiferromagnetic"}, "notes_on_the_results": {"notes": ["In the calculated order, spins are parallel out to 11.83 Å, and opposed in all of the Co–Co pairs at 11.85 Å and in none at 12.47 Å. The real crystal's pattern can be another.", "It isn't an altermagnet, since a translation takes one spin's atoms to the other's, which makes the two spins' bands the same at every k-point. None of the orders that were searched is one."]}}